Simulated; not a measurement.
{"formula": "Ca2AlTaO6", "space_group": "P2_1/c", "property": "relaxed structure and ground state", "method": {"name": "PBEsol", "program": "dft", "in_general": "The crystal is relaxed with density functional theory in a plane-wave PAW code, using PBEsol, a GGA functional, with spin. DFT starts from a learned potential's guess (PET-MAD or PET-OMat) where that lies near the starting structure, and from the starting structure too where the guess goes far. A few collinear magnetic orders are tried wherever a moment survives, and the relaxation keeps the starting symmetry unless such an order lowers it. All this is at 0 K, for perfectly ordered crystals, without zero-point energy, spin–orbit coupling, a Hubbard U or long-range dispersion forces."}, "structure": {"cell": {"a": 5.344, "b": 5.421, "c": 9.274, "beta": 125.04}, "sites": [["Ca", "4e", 0.2403, 0.0388, 0.7488], ["Al", "2a", 0, 0, 0], ["Ta", "2d", 0.5, 0, 0.5], ["O", "4e", 0.1672, 0.2159, 0.4609], ["O", "4e", 0.2444, 0.7078, 0.4601], ["O", "4e", 0.3207, 0.018, 0.2452]], "relaxed_in": "PBEsol", "starting_structure": "a calculated one from the Open Quantum Materials Database", "before_relaxation": {"space_group": "P2_1/c", "cell": {"a": 5.363, "b": 5.422, "c": 9.299, "beta": 125.05}, "sites": [["Ca", "4e", 0.2402, 0.0368, 0.7486], ["Al", "2a", 0, 0, 0], ["Ta", "2d", 0.5, 0, 0.5], ["O", "4e", 0.1678, 0.2178, 0.4607], ["O", "4e", 0.2423, 0.7085, 0.4599], ["O", "4e", 0.3206, 0.0173, 0.2447]]}}, "values": {"volume_Å3_per_atom": 11.0, "density_g_per_cm3": 5.8, "formation_energy_eV_per_atom": -3.164, "band_gap_eV": 4.3, "least_direct_gap_eV": 4.39, "magnetic_order": "none"}, "notes_on_the_results": {"notes": ["Relaxed Ca₂AlTaO₆: space group P2_1/c, 20 atoms in the primitive cell, 11.00 Å³ per atom, 5.80 g/cm³", "Neighbours: Ca has 10 O (8 at 2.34 to 2.68 and 2 at 3.05 Å) [2 more O at 3.23 to 3.25 Å]. Al has 6 O (2 at 1.91 and 4 at 1.92 Å) [AlO₆ octahedron]. Ta has 6 O at 1.98 Å [TaO₆ octahedron]. O1 has 1 Al at 1.92 Å, 1 Ta at 1.98 Å (Al–O–Ta 155°) and 3 Ca (1 at 2.36, 1 at 2.58 and 1 at 2.65 Å). O2 has 1 Al at 1.92 Å, 1 Ta at 1.98 Å (Al–O–Ta 155°) and 3 Ca (1 at 2.36, 1 at 2.57 and 1 at 2.68 Å). O3 has 1 Al at 1.91 Å, 1 Ta at 1.98 Å (Al–O–Ta 155°) and 4 Ca (1 at 2.34, 1 at 2.44 and 2 at 3.05 Å). The shortest Ca–Al distance is 3.13 Å, Ca–Ta 3.14 Å, Ca–Ca 3.74 Å and Al–Ta 3.80 Å.", "Formation energy: −3.164 eV per atom, from fcc Ca (space group Fm-3m), fcc Al (space group Fm-3m), bcc Ta (space group Im-3m) and O₂ molecules.", "Magnetism: no moments survive from a start with parallel spins.", "Band gap (PBEsol): 4.30 eV, indirect, from a point near k = (0.4, 0.33, −0.4) to Γ. The least direct gap is 4.39 eV, at a point near k = (0.06, 0, −0.02). Here k is in the reciprocal axes of the conventional cell."]}, "run_times": {"this_calculation": ["PBEsol single point, 2 runs (20 atoms): 16 s (36 k-points, spin-polarised) and 24 s (200 k-points) on 4 vCPUs (Intel Xeon).", "PBEsol relaxation (20 atoms, 36 k-points, 5 steps): 14 s on 4 vCPUs (Intel Xeon).", "PBEsol single point with band energies (20 atoms, 36 k-points, bands at 97 k-points): 6 s on 16 vCPUs (AMD EPYC).", "PBEsol single point with band energies, 2 runs (20 atoms, 36 k-points): 9 s (bands at 10 k-points) and 14 s (bands at 25 k-points) on 4 vCPUs (Intel Xeon).", "Together these used 6.7 vCPU-minutes."]}}